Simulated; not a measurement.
{"formula": "LaYO2(CN2)", "space_group": "P3m1", "property": "relaxed structure and formation energy", "method": {"name": "r²SCAN", "program": "dft", "known_error": "On compounds other than oxides and halides in our tests, it missed measured formation enthalpies by 0.06 eV per atom and volumes by 1.6% on average. Its competing phases and elements may have used any of our builds. Put on one zero, their energies agreed within 0.13 meV per atom in nine of ten, but about one magnetic run in fifty ended in another state."}, "notes": ["A learned potential took the relaxation's first steps, and DFT finished it. No distortion of lower symmetry was looked for, except any that an order of spins or orbitals brings, so the crystal may be unstable against one.", "The hull is built from a list of measured and predicted phases of these elements, in the same method. Most of those were relaxed by a learned potential and then loosely by DFT, which in a few left the potential's cell as it was.", "In our tests the cohesive energies of 22 transition metals missed by 0.4 eV per atom on average, and a compound carries its elements' errors in proportion.", "A label such as O1 counts that element's sites, in the structure's order.", "Our list of phases has no other structure of this formula, so none was compared.", "The gap in r²SCAN is typically 20 to 30% too narrow, by our tests."], "structure": {"cell": {"a": 3.858, "c": 8.302}, "sites": [["La", "1a", 0, 0, 0], ["Y", "1b", "1/3", "2/3", 0.3595], ["C", "1c", "2/3", "1/3", 0.6724], ["O", "1a", 0, 0, 0.2935], ["O", "1b", "1/3", "2/3", 0.0881], ["N", "1c", "2/3", "1/3", 0.5246], ["N", "1c", "2/3", "1/3", 0.8205]], "relaxed_in": "r²SCAN", "before_relaxation": {"source": "a calculated one from the Open Quantum Materials Database", "space_group": "P3m1", "cell": {"a": 3.843, "c": 8.27}, "sites": [["La", "1a", 0, 0, 0], ["Y", "1b", "1/3", "2/3", 0.3606], ["C", "1c", "2/3", "1/3", 0.6753], ["O", "1a", 0, 0, 0.294], ["O", "1b", "1/3", "2/3", 0.0874], ["N", "1c", "2/3", "1/3", 0.5259], ["N", "1c", "2/3", "1/3", 0.8249]]}}, "values": {"formation_energy_eV_per_atom": -2.332, "energy_above_hull_meV_per_atom": 31, "cohesive_energy_eV_per_atom": 6.75, "band_gap_eV": 4.26, "gap_is_direct": false, "least_direct_gap_eV": 4.3, "density_g_per_cm3": 4.65, "volume_Å3_per_atom": 15.29, "magnetic_order": "none", "dimensions_of_bonding": 3, "is_polar": true, "nearest_neighbours_Å": {"C–N": 1.23, "Y–O": 2.25, "La–O": 2.34}, "neighbours": {"La": "4 O (3 at 2.34 and 1 at 2.44 Å) and 3 N at 2.68 Å", "Y": "4 O (1 at 2.25 and 3 at 2.29 Å) and 3 N at 2.62 Å", "C": "2 N at 1.23 Å (180° apart)", "O1": "3 Y at 2.29 Å and 1 La at 2.44 Å", "O2": "1 Y at 2.25 Å and 3 La at 2.34 Å", "N1": "1 C at 1.23 Å and 3 Y at 2.62 Å", "N2": "1 C at 1.23 Å and 3 La at 2.68 Å"}, "shortest_distances_of_other_pairs_Å": {"La–Y": 3.72, "La–La": 3.86, "Y–Y": 3.86}, "lowest_mixture_of_other_formulas": [{"formula": "La2O2(CN2)", "space_group": "P-3m1", "share_of_atoms": 0.5, "formation_energy_eV_per_atom": -2.328, "structure_is_by_analogy": true}, {"formula": "Y2O2(CN2)", "space_group": "P-3m1", "share_of_atoms": 0.5, "formation_energy_eV_per_atom": -2.399, "structure_is_from": "the Materials Project"}], "energy_above_that_mixture_meV_per_atom": 31}, "notes_on_the_results": {"notes": ["Through its 4 O and 3 N, La shares edges with 6 La and 3 Y. Through its 4 O and 3 N, Y shares edges with 3 La and 6 Y. That count leaves out C.", "The formation energy is relative to double hcp La, hcp Y (ferromagnetic in r²SCAN, unlike the real metal; the moments lower that metal by about 40 meV per Y atom), graphite, O₂ molecules and N₂ molecules.", "No moments survive from a start with parallel spins.", "The band gap is indirect, from a point near k = (0.09, 0.09, 0) to K. The least direct gap lies at K. Here k is in the reciprocal axes of the conventional cell."]}, "run_times": {"relaxation_and_ground_state": ["The learned potential PET-MAD, first guess at the structure, which DFT may not use (7 atoms): 11 s on 4 vCPUs (Intel Xeon).", "r²SCAN single point, 2 runs (7 atoms): 9 s (108 k-points, spin-polarised) and 12 s (450 k-points) on 4 vCPUs (AMD EPYC).", "r²SCAN relaxation (7 atoms, 108 k-points, 6 steps): 11 s on 4 vCPUs (AMD EPYC).", "r²SCAN single point with band energies, 2 runs (7 atoms, 108 k-points): 8 s (bands at 20 k-points) and 14 s (bands at 79 k-points) on 4 vCPUs (AMD EPYC).", "Together these used 4.3 vCPU-minutes."]}}